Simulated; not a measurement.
{"formula": "BaYF5", "space_group": "C2/c", "property": "spin–orbit splittings at the band edges", "method": {"name": "r²SCAN with spin–orbit coupling", "program": "dft", "known_error": "In our tests on 11 semiconductors with no atom heavier than tellurium, r²SCAN's split-off energies were typically 5% under the measured ones (in Carrier and Wei, arXiv:cond-mat/0403409), while its gaps are usually too narrow, and its spin splittings have had only one test against measurement (Sakano et al., arXiv:1205.3005)."}, "notes": ["The bands, and so the gap, were made self-consistent with spin–orbit coupling, with no atom moved.", "The crystal has an inversion, which with time reversal keeps every level twofold, so no band's spins are split.", "Coordinates of k are in the reciprocal axes of the conventional cell.", "The remaining notes are on the crystal's structure and ground state.", "The gap of a halide in r²SCAN is typically 25 to 35% too narrow, by our tests."], "structure": {"cell": {"a": 10.264, "b": 7.418, "c": 8.624, "beta": 114.79}, "sites": [["Ba", "4e", 0, 0.4591, 0.25], ["Y", "4a", 0, 0, 0], ["F", "4e", 0, 0.0741, 0.25], ["F", "8f", 0.0055, 0.2922, 0.9721], ["F", "8f", 0.2286, 0.0123, 0.6156]], "relaxed_in": "r²SCAN", "starting_structure": "a calculated one from the Materials Project"}, "values": {"r²SCAN_gap_without_the_coupling_eV": 7.19, "r²SCAN_gap_with_the_coupling_eV": 7.18, "valence_top_at": "zone-boundary point k = (1, 0, 0)", "conduction_bottom_at": "Γ", "valence_spin_splitting_meV": 0, "valence_spin_splitting_coefficient_α_eV_Å": 0, "conduction_spin_splitting_meV": 0, "conduction_spin_splitting_coefficient_α_eV_Å": 0}, "ground_state": {"method": "r²SCAN", "program": "dft", "energy_above_hull_meV_per_atom": 144, "magnetic_order": "none"}, "notes_on_the_results": {"notes": ["Without the coupling, neither edge is a threefold level that lies clear of the other bands, so no split-off energy is given.", "The remaining notes are on the crystal's structure and ground state.", "Another structure of this formula, one from the Materials Project in space group C2/c too but with its atoms arranged differently, lies 136 meV per atom below the crystal."]}, "run_times": {"this_property": ["r²SCAN+SOC single point with band energies (14 atoms, 36 k-points, with a search for the band edges over many further k-points): 17 s on 16 vCPUs (Intel Xeon)."]}}